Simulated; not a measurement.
{"series": "Core levels after a step on amorphous SiO₂ with 4.1 OH per nm²: first a precursor of Mo binds at O–H and loses Cl as HCl; and in this step the grafted group loses Cl as HCl to another O–H", "what_changes": "the rest of the precursor", "about": "These values are gathered from the members' own records, and the series may have further members that aren't given here. A pair of members is compared in the methods that have both. The methods disagree on it if two put it in opposite orders, each by more than any stated margin, and it's otherwise too close to tell if one is within that margin. Signs are counted likewise. A percentage is null where the mean size is within the margin. Agreement between methods doesn't show that they're right.", "quantities": [{"quantity": "Mo 3d5/2 binding energy from the clean face's vacuum level, in eV", "methods_and_checks": ["Plane-wave PAW DFT in VASP 6.6.1, as the difference of total energies with and without a core hole, corrected on a surface for the hole's periodic images. Each functional takes the same structure, which r²SCAN+rVV10 in our DFT code relaxed, mostly from a learned potential's proposal. Each element's binding energies are tied to one measured line, so the functionals' agreement on their size shows little, and it's their changes between members that test them. The runs have a frozen core, and on our test molecules r²SCAN's 2p shifts of Al, Si, P and S were on average 6 to 7% larger than all-electron PySCF's, by up to 0.6 eV, and some metals' were off by as large a share or more. A small shift whose initial- and final-state parts nearly cancel can be off by a larger one. A member with unlike atoms of an element gives the sort that its note names. Unless the quantity names an element, that atom can be of another element from one member to the next, as the one that binds comes first. Outside metals each face has its own zero, its vacuum level, so a change of binding energy between faces includes that of their potentials, and spectra wouldn't show it as it stands. Members can differ in their site and coverage, and their own records have the known errors."], "members": [{"member": "MoCl₅", "note": "3d5/2 of Mo in Cl3Mo, bonded to 3 Cl, and to 2 O of the surface; its own record has a doubt; its sort is unchecked against measurements. Its energy was slow to settle, probably as electrons drifted into a level that the hole pulls down, so every functional's value may include some or all of that transfer.", "r²SCAN": 238.71, "HSE06": 239.5, "PBEsol": 238.13}, {"member": "MoOCl₄", "note": "3d5/2 of Mo in Cl2MoO, bonded to O and 2 Cl, and to 2 O of the surface; its own record has a doubt; its sort is unchecked against measurements. Its energy was slow to settle, probably as electrons drifted into a level that the hole pulls down, so every functional's value may include some or all of that transfer. Its values, but for PBEsol's, are from a second start, which stops sooner, with less transfer of electrons, and where a transfer is real the first may be the better.", "HSE06": 240.26, "PBEsol": 238.8}]}, {"quantity": "Cl 2p3/2 binding energy from the clean face's vacuum level, in eV", "methods_and_checks": ["Plane-wave PAW DFT in VASP 6.6.1, as the difference of total energies with and without a core hole, corrected on a surface for the hole's periodic images. Each functional takes the same structure, which r²SCAN+rVV10 in our DFT code relaxed, mostly from a learned potential's proposal. Each element's binding energies are tied to one measured line, so the functionals' agreement on their size shows little, and it's their changes between members that test them. The runs have a frozen core, and on our test molecules r²SCAN's 2p shifts of Al, Si, P and S were on average 6 to 7% larger than all-electron PySCF's, by up to 0.6 eV, and some metals' were off by as large a share or more. A small shift whose initial- and final-state parts nearly cancel can be off by a larger one. A member with unlike atoms of an element gives the sort that its note names. Unless the quantity names an element, that atom can be of another element from one member to the next, as the one that binds comes first. Outside metals each face has its own zero, its vacuum level, so a change of binding energy between faces includes that of their potentials, and spectra wouldn't show it as it stands. Members can differ in their site and coverage, and their own records have the known errors."], "members": [{"member": "MoCl₅", "note": "2p3/2 of Cl in Cl3Mo, bonded to Mo; its sort is unchecked against measurements", "r²SCAN": 204.89, "HSE06": 204.96, "PBEsol": 204.88}, {"member": "MoOCl₄", "note": "2p3/2 of Cl in Cl2MoO, bonded to Mo; its sort is unchecked against measurements", "r²SCAN": 205.0, "HSE06": 205.07, "PBEsol": 204.99}], "agreement": {"margin": 0.1, "all methods": {"on_each_member's_sign": {"agree": 2, "disagree": 0}, "on_each_pair's_order": {"agree": 1, "disagree": 0}}, "HSE06 against r²SCAN": {"on_each_member's_sign": {"agree": 2, "disagree": 0}, "on_each_pair's_order": {"agree": 1, "disagree": 0}, "mean_difference": 0.07, "mean_absolute_difference_as_percent_of_the_mean_size": 0.0, "mean_absolute_difference_in_changes_between_members_as_percent_of_their_mean_size": 0.0}, "PBEsol against r²SCAN": {"on_each_member's_sign": {"agree": 2, "disagree": 0}, "on_each_pair's_order": {"agree": 1, "disagree": 0}, "mean_difference": -0.01, "mean_absolute_difference_as_percent_of_the_mean_size": 0.0, "mean_absolute_difference_in_changes_between_members_as_percent_of_their_mean_size": 0.0}}}, {"quantity": "shift from the substrate's own line, of a surface atom that the species has changed, in eV", "methods_and_checks": ["Plane-wave PAW DFT in VASP 6.6.1, as the difference of total energies with and without a core hole, corrected on a surface for the hole's periodic images. Each functional takes the same structure, which r²SCAN+rVV10 in our DFT code relaxed, mostly from a learned potential's proposal. Each element's binding energies are tied to one measured line, so the functionals' agreement on their size shows little, and it's their changes between members that test them. The runs have a frozen core, and on our test molecules r²SCAN's 2p shifts of Al, Si, P and S were on average 6 to 7% larger than all-electron PySCF's, by up to 0.6 eV, and some metals' were off by as large a share or more. A small shift whose initial- and final-state parts nearly cancel can be off by a larger one. A member with unlike atoms of an element gives the sort that its note names. Unless the quantity names an element, that atom can be of another element from one member to the next, as the one that binds comes first. Outside metals each face has its own zero, its vacuum level, so a change of binding energy between faces includes that of their potentials, and spectra wouldn't show it as it stands. Members can differ in their site and coverage, and their own records have the known errors."], "members": [{"member": "MoCl₅", "note": "1s of surface O bonded to Si, and to Mo of the species; the mean of 1 at -0.22 and 1 at 0.53 in r²SCAN; its sort is unchecked against measurements", "r²SCAN": 0.16, "HSE06": 0.23, "PBEsol": 0.2}, {"member": "MoOCl₄", "note": "1s of surface O bonded to Si, and to Mo of the species; its sort is unchecked against measurements", "r²SCAN": -0.43, "HSE06": -0.37, "PBEsol": -0.38}], "agreement": {"margin": 0.1, "all methods": {"on_each_member's_sign": {"agree": 2, "disagree": 0}, "on_each_pair's_order": {"agree": 1, "disagree": 0}}, "HSE06 against r²SCAN": {"on_each_member's_sign": {"agree": 2, "disagree": 0}, "on_each_pair's_order": {"agree": 1, "disagree": 0}, "mean_difference": 0.065, "mean_absolute_difference_as_percent_of_the_mean_size": 22.0, "mean_absolute_difference_in_changes_between_members_as_percent_of_their_mean_size": 1.7}, "PBEsol against r²SCAN": {"on_each_member's_sign": {"agree": 2, "disagree": 0}, "on_each_pair's_order": {"agree": 1, "disagree": 0}, "mean_difference": 0.045, "mean_absolute_difference_as_percent_of_the_mean_size": 15.3, "mean_absolute_difference_in_changes_between_members_as_percent_of_their_mean_size": 1.7}}}]}